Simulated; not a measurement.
{"material": "amorphous SiO₂/largely crystalline HfO₂ with an oxide layer of Te, at 10.9×10¹⁴ cations/cm²", "family": "thinner and thicker dipole layers between amorphous silica and largely crystalline hafnia", "design": {"dopant": "Te", "codopant": null, "share": 50, "cations": 12}, "added_cations_1e14_per_cm2": {"Te": 10.88}, "method": "Learned potentials made this structure. NEP89 quenched the two films, and PET-MAD relaxed them, and then, with every mass set to 25 u, melted the middle of the stack at 5000 K, held it at 3200 K for 4.5 ps, cooled it to 1400 K in 9 ps and then to 100 K, and relaxed it. r²SCAN at 500 eV (PAW, Γ point, dipole correction) then relaxed it for up to 12 steps, towards 0.12 eV/Å. Atoms tagged 0 stayed where the potentials put them, and those tagged 2 moved as one body. The undoped stacks' and crystalline oxides' values were calculated beforehand in the DFT code, with the same PAW files. A threshold shift is the vacuum step of a blank, which is the same stack with a layer of HfO₂, less this stack's. The blank's layer has as many cations as this one. What HSE06 adds to the blank is taken from a blank with eight. No cell was tested for whether bonds still join the silica to the hafnia.", "check_against_measurements": "At this dose the method failed its check. With La, Al and Y, mean shifts from the blank were 0.37 V off, where predicting no shift gives 0.29, though the three came out in the measured order. From the stack with no layer, which wasn't the check's zero, they were 0.20 V off. The measured values were interpolated or scaled from other doses, and the other elements and quantities are unchecked at this one. No measured shift was compared for Te.", "limits": "There is no silicon channel, gate metal or fixed charge, and the layer was put at the interface by hand. The potentials have no explicit long-range electrostatics. PET-MAD's energies favour large dipoles more than r²SCAN's do, so it probably exaggerates differences between layers. The slab's free faces can set its gap. The melt's height is fixed by an assumed volume for each oxide, which the added thickness mostly repeats.", "note": "This is one small glass. Its step scatters from glass to glass by 0.6 to 1.2 V, depending on the layer, so only the mean of many is a prediction. A state's shares are as the DFT code divides it among the atoms, and another division would give other shares.", "zero_of_the_shifts": "The blank only adds HfO₂ to HfO₂, which should shift nothing, yet its vacuum step lies 0.41 ± 0.05 V from that of the stack with no layer, for an unknown cause. So the zero of these shifts is unsure by about that much, and those from the blank were mostly more negative than the measured ones.", "threshold_shift_of_all_cells_V": {"mean": -0.941, "standard_error": 0.08, "cells": 128, "mean_from_the_stack_with_no_layer": -0.531}, "r2SCAN": {"vacuum_step_hafnia_less_silica_eV": 1.508, "slab_gap_eV": 2.777, "highest_filled_state_shares": {"Si": 0.0, "O": 0.94, "Hf": 0.05, "Te": 0.01}, "lowest_empty_state_shares": {"Si": 0.02, "O": 0.45, "Hf": 0.01, "Te": 0.52}, "threshold_shift_V": -2.248, "largest_force_left_eV_per_angstrom": 0.106, "dopants": {"Te": {"effective_coordination_number": 3.54, "oxygen_bond_angstrom": 1.945, "share_of_its_oxygens_on_Si": 0.42, "share_of_its_oxygens_on_Hf": 0.45}}, "Si_O_Si_bridges": 36, "oxygens_on_one_Si": 24, "O_O_bonds": 0}, "structure_from_the_learned_potentials": {"cell_angstrom": [10.5, 10.5, 33.0], "elements": "Si O O Si Si Si Si O O Si Si O Si O O O O O O Si O O Si O O O O Si O Si O Si O O O O O O Si O O O Si O Si O Si Si O Si O Si Si O O Si O O O O O O O Si O Si O O O O O O O O O O Hf O O O O O O Hf Hf O Hf Hf Hf Hf O Hf O O Hf Hf Hf O O O O O O Hf Hf O O O O O O O Hf O O Hf O O O O O Hf O Hf O O O O O O O Hf O Hf O Hf Hf O O O Hf O Hf Hf O O Te Te Te O O O Te O O O Te O O O O Te O Te O O O O Te Te O O O Te O O O O Te Te", "tags": "111001111100101010001101100110101000101010111000011100101001101101110101111211211211111112111211211121221121112122111221211122121221121121112211111111111111111111111111111111111111", "positions_angstrom": [[7.254, 9.846, 15.049], [4.096, 4.461, 10.914], [3.164, 2.003, 15.401], [3.596, 3.694, 6.751], [5.059, 10.08, 8.571], [9.13, 3.36, 12.126], [2.885, 8.859, 13.804], [3.296, 3.928, 13.535], [8.359, 0.417, 15.653], [2.316, 2.892, 14.315], [6.963, 6.134, 8.338], [6.933, 4.547, 8.629], [10.198, 9.23, 10.891], [4.485, 0.013, 5.361], [6.796, 2.708, 13.73], [4.47, 0.942, 7.875], [3.146, 4.531, 16.588], [0.477, 1.61, 8.018], [4.698, 9.013, 7.423], [1.615, 8.083, 7.21], [4.501, 6.257, 13.321], [10.193, 5.767, 9.481], [4.222, 6.594, 6.704], [9.906, 7.637, 15.632], [2.259, 2.505, 18.339], [10.227, 4.294, 7.36], [6.672, 10.283, 8.738], [4.485, 8.898, 11.272], [9.291, 1.847, 12.578], [5.058, 1.201, 6.358], [10.279, 9.56, 20.298], [3.952, 9.093, 5.96], [10.058, 10.442, 9.833], [4.401, 7.62, 5.423], [2.312, 8.982, 6.001], [0.42, 6.954, 7.138], [4.125, 5.563, 20.04], [8.428, 6.353, 7.636], [0.706, 4.839, 10.346], [5.656, 6.439, 7.446], [3.544, 7.668, 10.794], [4.059, 3.789, 8.299], [10.298, 6.975, 17.062], [0.517, 1.252, 16.032], [7.237, 3.261, 9.539], [4.502, 2.638, 5.907], [7.608, 0.792, 7.839], [0.862, 3.185, 7.835], [8.03, 2.126, 8.71], [7.354, 7.681, 11.133], [7.952, 3.543, 10.962], [2.053, 7.347, 11.373], [9.959, 5.845, 7.877], [2.048, 3.235, 6.735], [7.787, 6.075, 15.057], [10.395, 0.1, 8.272], [6.956, 6.949, 9.733], [1.39, 3.783, 9.262], [3.802, 5.15, 6.103], [4.374, 9.959, 10.015], [8.735, 8.537, 10.966], [8.996, 0.065, 7.41], [2.039, 7.737, 12.941], [1.659, 4.993, 16.039], [0.916, 9.347, 8.011], [2.169, 2.94, 19.931], [5.838, 2.487, 9.877], [6.076, 8.657, 11.432], [6.688, 1.162, 6.523], [1.76, 5.783, 11.092], [2.917, 7.122, 7.619], [7.569, 6.691, 12.38], [5.358, 0.191, 21.518], [4.743, 1.9, 12.234], [5.674, 4.573, 14.998], [6.793, 0.237, 27.639], [0.046, 4.146, 21.548], [6.221, 0.156, 14.066], [8.722, 6.014, 25.999], [6.062, 6.122, 21.5], [7.889, 4.131, 18.142], [9.987, 3.973, 25.258], [2.199, 10.385, 20.876], [4.615, 8.89, 17.069], [5.209, 7.331, 20.073], [8.056, 0.704, 20.653], [4.911, 4.11, 21.564], [5.245, 7.018, 23.211], [0.258, 2.368, 24.366], [5.32, 5.814, 26.509], [9.256, 7.512, 23.828], [5.665, 2.276, 24.617], [3.634, 5.31, 22.736], [3.633, 9.405, 26.467], [7.032, 10.237, 22.621], [10.362, 5.882, 24.576], [7.659, 7.592, 25.293], [4.083, 2.601, 23.177], [3.426, 8.352, 18.878], [0.878, 2.235, 20.631], [6.705, 4.815, 27.483], [1.59, 1.888, 13.252], [0.425, 7.514, 25.763], [5.553, 9.856, 26.449], [3.625, 0.803, 22.015], [6.601, 8.449, 23.609], [7.466, 2.68, 25.549], [6.232, 6.147, 24.732], [6.153, 4.046, 23.163], [0.766, 6.206, 22.353], [2.045, 2.477, 25.384], [9.89, 5.667, 20.034], [2.797, 0.548, 25.212], [6.118, 7.884, 26.619], [9.261, 1.642, 18.115], [4.109, 6.13, 15.429], [3.704, 7.558, 24.253], [6.438, 0.269, 24.832], [4.678, 4.1, 25.486], [3.746, 0.295, 17.322], [3.566, 6.545, 27.011], [2.935, 4.08, 24.405], [1.428, 0.914, 23.316], [0.169, 0.489, 21.77], [8.601, 9.271, 25.91], [9.945, 0.805, 25.354], [7.012, 8.727, 20.903], [8.957, 2.401, 27.588], [1.172, 3.784, 15.046], [1.893, 5.64, 24.977], [4.513, 1.291, 26.035], [7.814, 3.341, 22.319], [5.902, 8.712, 18.701], [8.235, 0.929, 26.47], [3.867, 10.416, 23.73], [10.242, 9.276, 24.676], [8.359, 4.056, 26.684], [3.999, 7.774, 21.532], [0.772, 8.92, 22.764], [9.118, 4.824, 22.875], [2.516, 7.672, 25.767], [1.511, 9.604, 25.515], [7.732, 2.343, 19.271], [2.597, 6.249, 21.225], [1.375, 7.695, 20.426], [9.699, 2.257, 22.611], [1.692, 9.227, 19.212], [7.47, 9.781, 19.329], [8.942, 7.089, 13.922], [0.882, 8.157, 10.564], [7.005, 1.706, 23.056], [9.092, 10.109, 22.91], [3.796, 2.18, 17.188], [3.894, 9.496, 12.65], [3.594, 2.621, 20.648], [0.193, 9.885, 12.26], [3.975, 2.834, 9.984], [0.403, 5.443, 16.973], [8.896, 3.422, 20.547], [1.834, 9.956, 14.353], [10.469, 3.987, 11.476], [0.289, 0.55, 13.782], [1.308, 3.75, 23.127], [7.573, 4.097, 14.961], [0.758, 7.972, 17.854], [3.78, 8.338, 15.089], [6.438, 3.26, 20.618], [6.37, 9.255, 16.206], [10.184, 7.832, 21.665], [6.468, 1.265, 12.533], [6.527, 0.839, 18.601], [8.034, 8.775, 14.084], [2.132, 6.302, 15.24], [8.219, 5.666, 19.194], [4.849, 6.912, 17.034], [1.783, 4.508, 20.322], [8.811, 6.818, 17.803], [8.761, 4.379, 13.388], [9.806, 0.271, 16.988], [4.962, 4.534, 12.786]]}, "structure_after_r2SCAN": {"cell_angstrom": [10.5, 10.5, 33.0], "elements": "Si O O Si Si Si Si O O Si Si O Si O O O O O O Si O O Si O O O O Si O Si O Si O O O O O O Si O O O Si O Si O Si Si O Si O Si Si O O Si O O O O O O O Si O Si O O O O O O O O O O Hf O O O O O O Hf Hf O Hf Hf Hf Hf O Hf O O Hf Hf Hf O O O O O O Hf Hf O O O O O O O Hf O O Hf O O O O O Hf O Hf O O O O O O O Hf O Hf O Hf Hf O O O Hf O Hf Hf O O Te Te Te O O O Te O O O Te O O O O Te O Te O O O O Te Te O O O Te O O O O Te Te", "tags": "111001111100101010001101100110101000101010111000011100101001101101110101111211211211111112111211211121221121112122111221211122121221121121112211111111111111111111111111111111111111", "positions_angstrom": [[6.975, 9.787, 14.971], [4.018, 4.433, 10.882], [2.879, 2.007, 15.408], [3.596, 3.694, 6.751], [5.059, 10.08, 8.571], [8.998, 3.333, 12.146], [2.707, 8.845, 13.769], [3.079, 3.82, 13.474], [8.096, 0.329, 15.571], [2.048, 2.863, 14.296], [6.963, 6.134, 8.338], [6.933, 4.547, 8.629], [10.096, 9.23, 10.896], [4.485, 0.013, 5.361], [6.55, 2.658, 13.798], [4.47, 0.942, 7.875], [2.826, 4.536, 16.551], [0.477, 1.61, 8.018], [4.698, 9.013, 7.423], [1.615, 8.083, 7.21], [4.224, 6.209, 13.299], [10.146, 5.72, 9.482], [4.222, 6.594, 6.704], [9.618, 7.708, 15.584], [1.851, 2.483, 18.238], [10.227, 4.294, 7.36], [6.672, 10.283, 8.738], [4.339, 8.88, 11.251], [9.076, 1.814, 12.607], [5.058, 1.201, 6.358], [9.886, 9.555, 20.166], [3.952, 9.093, 5.96], [9.968, 10.405, 9.796], [4.401, 7.62, 5.423], [2.312, 8.982, 6.001], [0.42, 6.954, 7.138], [3.684, 5.585, 19.912], [8.428, 6.353, 7.636], [0.634, 4.78, 10.362], [5.656, 6.439, 7.446], [3.367, 7.68, 10.751], [4.059, 3.789, 8.299], [9.982, 6.984, 17.002], [0.187, 1.202, 15.89], [7.193, 3.246, 9.524], [4.502, 2.638, 5.907], [7.608, 0.792, 7.839], [0.862, 3.185, 7.835], [8.03, 2.126, 8.71], [7.247, 7.688, 11.137], [7.831, 3.53, 10.976], [1.896, 7.316, 11.357], [9.959, 5.845, 7.877], [2.048, 3.235, 6.735], [7.59, 6.043, 15.013], [10.395, 0.1, 8.272], [6.946, 7.004, 9.692], [1.39, 3.783, 9.262], [3.802, 5.15, 6.103], [4.325, 9.944, 9.99], [8.6, 8.618, 11.081], [8.996, 0.065, 7.41], [1.856, 7.736, 12.91], [1.356, 5.007, 15.964], [0.916, 9.347, 8.011], [1.743, 2.921, 19.837], [5.796, 2.461, 9.79], [5.917, 8.587, 11.431], [6.688, 1.162, 6.523], [1.657, 5.734, 11.136], [2.917, 7.122, 7.619], [7.444, 6.623, 12.317], [4.969, 0.184, 21.403], [4.66, 1.898, 12.084], [5.463, 4.579, 14.996], [6.362, 0.201, 27.534], [-0.372, 4.124, 21.45], [6.015, 0.117, 13.923], [8.292, 5.978, 25.894], [5.644, 6.113, 21.364], [7.475, 4.199, 18.013], [9.556, 3.937, 25.153], [1.792, 10.365, 20.784], [4.305, 8.908, 17.061], [4.783, 7.329, 19.963], [7.787, 0.777, 20.495], [4.493, 4.091, 21.436], [4.827, 6.945, 23.12], [-0.17, 2.333, 24.269], [4.89, 5.778, 26.404], [8.838, 7.48, 23.7], [5.227, 2.26, 24.525], [3.221, 5.278, 22.632], [3.202, 9.369, 26.362], [6.587, 10.209, 22.588], [9.931, 5.838, 24.488], [7.229, 7.556, 25.188], [3.671, 2.579, 23.056], [3.075, 8.418, 18.83], [0.444, 2.215, 20.507], [6.274, 4.779, 27.378], [1.322, 1.827, 13.27], [-0.006, 7.479, 25.658], [5.122, 9.82, 26.344], [3.235, 0.775, 21.907], [6.153, 8.405, 23.517], [7.036, 2.644, 25.444], [5.818, 6.1, 24.633], [5.728, 4.054, 23.018], [0.338, 6.197, 22.257], [1.614, 2.441, 25.279], [9.515, 5.642, 19.912], [2.366, 0.513, 25.106], [5.688, 7.848, 26.514], [8.858, 1.785, 17.86], [3.84, 6.121, 15.44], [3.287, 7.517, 24.151], [6.008, 0.233, 24.727], [4.248, 4.065, 25.381], [3.408, 0.295, 17.299], [3.136, 6.509, 26.906], [2.504, 4.049, 24.298], [0.97, 0.892, 23.201], [-0.304, 0.484, 21.661], [8.171, 9.235, 25.805], [9.515, 0.769, 25.249], [6.694, 8.793, 20.834], [8.527, 2.365, 27.483], [0.903, 3.798, 14.955], [1.463, 5.604, 24.872], [4.082, 1.255, 25.93], [7.384, 3.315, 22.201], [5.61, 8.69, 18.626], [7.804, 0.894, 26.365], [3.448, 10.402, 23.622], [9.818, 9.253, 24.588], [7.928, 4.02, 26.579], [3.59, 7.749, 21.447], [0.326, 8.909, 22.663], [8.691, 4.804, 22.759], [2.086, 7.637, 25.662], [1.081, 9.568, 25.41], [7.336, 2.392, 19.135], [2.187, 6.242, 21.138], [0.981, 7.697, 20.35], [9.265, 2.253, 22.506], [1.292, 9.244, 19.166], [7.157, 9.807, 19.264], [8.736, 7.072, 13.902], [0.688, 8.07, 10.544], [6.564, 1.693, 22.957], [8.644, 10.092, 22.802], [3.452, 2.159, 17.204], [3.72, 9.478, 12.616], [3.174, 2.591, 20.526], [0.272, 9.968, 12.139], [3.948, 2.8, 9.979], [0.055, 5.444, 16.834], [8.47, 3.438, 20.428], [1.678, 9.935, 14.37], [10.351, 3.915, 11.458], [0.109, 0.439, 13.795], [0.876, 3.726, 23.027], [7.362, 4.085, 14.971], [0.479, 7.93, 17.785], [3.568, 8.292, 15.048], [6.012, 3.253, 20.472], [6.029, 9.255, 16.106], [9.757, 7.789, 21.599], [6.387, 1.296, 12.496], [6.172, 0.829, 18.531], [7.726, 8.687, 14.014], [1.867, 6.308, 15.175], [7.85, 5.705, 19.092], [4.497, 6.907, 17.069], [1.382, 4.484, 20.237], [8.495, 6.842, 17.722], [8.572, 4.328, 13.401], [9.481, 0.307, 16.958], [4.74, 4.502, 12.815]]}, "run_times": ["melt and quench of 2 cells with the learned potential PET-MAD, 64 runs (180 atoms): 2,871 to 10,060 s each on 4 vCPUs (AMD EPYC, Intel Xeon).", "r²SCAN relaxation, 128 runs (180 atoms): 181 to 1,734 s each on 16 vCPUs (AMD EPYC, Intel Xeon).", "HSE06 single point, 4 runs (180 atoms): 1,315 to 2,470 s each on 16 vCPUs (Intel Xeon)."]}